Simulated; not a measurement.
{"formula": "ErPdSn", "space_group": "P-62m", "property": "vacancy", "of": {"defect": "Pd vacancy", "site": ["Pd", "1a", 0, 0, 0], "charge": 0}, "method": {"name": "r²SCAN supercell, relaxed in a fixed cell", "program": "our DFT code", "known_error": "In 25 pure metals the vacancy's energy was 0.3 eV from the measured one on average and up to 1.1 eV off; no alloy or metallic compound was checked, and of magnetic compounds only two oxides, whose O vacancies were 0.3 and 0.9 eV too high."}, "notes": ["It is in a supercell of 54 atoms that repeats every 10.9 Å.", "The 4f electrons of Er are held in the core, so their moments are left out, and their number can't change beside a vacancy.", "In the compound the chemical potential of Pd is at most its element's, and wherever it is lower, the vacancy costs less by as much.", "An element's sites are numbered in the order in which the structure lists them.", "The values leave out spin–orbit coupling.", "The remaining notes are on the crystal's structure and ground state.", "Er is calculated as trivalent, with its 4f electrons held in the core, so their moment and levels are left out. Its PAW file is pslibrary's, regenerated with an added f projector that was set by agreement with VASP.", "The ground state's values with spin–orbit coupling are our DFT code's without it, plus the changes that VASP finds in r²SCAN, since our DFT code can't add it with our PAW files that hold 4f electrons in the core."], "values": {"formation_energy_with_its_atom_put_in_its_element_eV": 2.06, "the_same_with_no_atom_moved_eV": 2.18, "element_as": "fcc Pd (space group Fm-3m, ferromagnetic in r²SCAN, unlike the real metal; the moments lower that metal by about 10 meV per Pd atom)", "change_of_net_moment_without_4f_moments_muB": 0.0}, "structure": {"cell": {"a": 7.45, "c": 3.966}, "sites": [["Er", "3f", 0.4067, 0, 0], ["Pd", "1a", 0, 0, 0], ["Pd", "2d", "1/3", "2/3", 0.5], ["Sn", "3g", 0.7411, 0, 0.5]], "relaxed_in": "r²SCAN", "starting_structure": "a calculated one from the Materials Project"}, "ground_state": {"method": "r²SCAN", "program": "our DFT code", "energy_above_hull_meV_per_atom": 0, "magnetic_order_without_4f_moments": "none"}, "notes_on_the_results": {"notes": ["Of the sites that DFT relaxed, the cheapest is Pd1.", "Relaxing moves the nearest atoms: 6 Sn by 0.06 Å inwards; 3 Er by 0.03 Å inwards.", "A learned potential (PET-OMat) gave DFT its first guesses, and found no other low minimum by pushing the atoms around this vacancy. Also relaxed: Pd2, 0.13 eV higher (its largest move is Sn's 0.06 Å)."]}, "run_times": {"this_property": ["The learned potential PET-OMat, relaxations of a supercell with a vacancy (53 atoms, 2 defect positions): 36 s on 16 vCPUs (AMD EPYC).", "Our DFT code, r²SCAN relaxation in a fixed cell, 3 runs (3×3×3 k-mesh): from 38 s (53 atoms, 4 steps) to 53 s (53 atoms, 5 steps) on 16 vCPUs (AMD EPYC), summing to 2.2 min.", "Our DFT code, r²SCAN single point, 9 runs: from 25 s (53 atoms, 3×3×3 k-mesh) to 2.8 min (53 atoms, 175 k-points) on 16 vCPUs (AMD EPYC), summing to 12 min.", "Our DFT code, r²SCAN single point (9 atoms, 162 k-points): 17 s on 4 vCPUs (AMD EPYC).", "Together these used 4.0 vCPU-hours.", "Its runs, timed or not, include those on the perfect crystal, but not any shared ones behind its element's energy."]}}